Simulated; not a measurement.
{"formula": "HfV2", "space_group": "Fd-3m", "property": "the elastic constants, and the bulk, shear and Young's moduli", "method": {"name": "small strains, starting from the crystal as relaxed in BLYP", "program": "our DFT code", "run_in": "BLYP", "as_run": ["Our DFT code strained the relaxed crystal, in BLYP."], "by_quantity": ["elastic constant C₁₁, elastic constant C₁₂, elastic constant C₁₃, elastic constant C₃₃, elastic constant C₄₄, elastic constant C₆₆: BLYP; from a calculation that gave no moduli"], "in_general": "The cell is strained slightly along each independent direction, its atoms are relaxed, and the elastic constants are read from the stresses, in the ground state's own method and magnetic order. The moduli are Hill's means for a dense polycrystal at 0 K. They say how a perfect crystal gives at first, and nothing of when it yields or breaks. Our DFT code, VASP or ABINIT gives the forces and stresses, and our own scripts fit the constants to them. Outside our DFT code they also relax the atoms, and they correct VASP's stress for its cutoff."}, "notes": ["Our DFT code strained the relaxed crystal, in BLYP."], "values": {"bulk_modulus_in_GPa": null, "shear_modulus_in_GPa": null, "Young's_modulus_in_GPa": null}, "structure": {"origin_choice": 2, "cell": {"a": 7.384}, "sites": [["Hf", "8a", 0.125, 0.125, 0.125], ["V", "16d", 0.5, 0.5, 0.5]], "relaxed_in": "BLYP", "starting_structure": "a measured one from the Crystallography Open Database"}, "notes_on_the_results": {"notes": ["Elastic constants in GPa (atoms relaxed under strains of about 2%): C₁₁ = 136, C₁₂ = 137, C₄₄ = −0.6.", "No moduli are given, since the strain ε₆ costs too little to tell whether the crystal is mechanically stable."]}, "run_times": {"this_calculation": ["Our DFT code, BLYP relaxation in a fixed cell for the elastic constants, 2 runs (6 atoms, 13×13×13 k-mesh, 3 steps): 55 to 63 s each on 16 vCPUs (Intel Xeon)."]}}